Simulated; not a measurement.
{"material": "amorphous Sb₅₃Te₄₇", "family": "infrared chalcogenide glasses", "design": {"base": "Sb", "second": "Te", "second_percent": 47, "third": null, "third_percent": 0, "fourth": null, "fourth_percent": 0}, "nominal_atomic_percent": {"Sb": 53.0, "Te": 47.0}, "method": "A learned potential (a NEP) cooled 6 melts of about 100 atoms (starting temperature 1200 K) at 2.1 to 6.3 K/ps, under 0.3 GPa, and another, PET-MAD, annealed them. r²SCAN+rVV10 then relaxed each glass's atoms and volume at 0 K. The melts were cooled under a load, which was chosen to bring six trial glasses near their measured densities. So fast a quench leaves more disorder than a real glass has, and the composition may really crystallise or unmix. The cells were relaxed in r²SCAN+rVV10 at one k-point, without spin, first by VASP and then more tightly by our DFT code, which moved a cell's atoms by up to 0.76 Å. The density, the neighbours, the spectrum and HSE06's levels are our DFT code's, of the cells as it left them. The moduli, the formation energy and any dielectric constant are VASP's, of the cells as VASP had left them. A cell counts as relaxed if no force is over 0.15 eV/Å. A learned potential proposes how the ions follow a strain or a field, and directions in which it slides are pinned. That can leave one cell's modulus a fifth too high. The moduli are Voigt's averages, an upper bound. Neighbours are counted within 0.4 Å of the sum of their covalent radii but not across four-membered rings, and their means are over the atoms. The mean bond length averages each kind of bond's median. The formation energy is from the elements' crystals and molecules, whose runs had their own cutoff and k-meshes, with no correction. The electrons' responses are plain r²SCAN's. The spectrum is our DFT code's, of independent electrons on a 2×2×2 mesh, with the empty bands raised by HSE06's shift. Tauc's line is fitted where α is 100,000 to 400,000 per cm. The index is at 1550 nm, from that spectrum alone. The index leaves out the defects' absorption, below the Tauc gap or under 0.25 eV in r²SCAN. A nearly gapless cell's index can be a fifth from the others'. In plain r²SCAN the mean gap of the cells is 0.50 eV at Γ, but 0.23 eV on the spectrum's mesh, so a gap at Γ can overstate a cell's band gap.", "check_against_measurements": {"summary": "Against measurements on chalcogenide films and glasses, this method's mean error, and its root-mean-square error in a change, were: density 3% low and 4% (32 cases, and 1 with no value); Young's modulus 14% low and 20% (32 cases); index 7% high and 11% (18 cases); dielectric constant κ 4% high and 24% (8 cases, and 2 with no value); Tauc gap 22% low and 29% (27 cases). Over amorphous materials of all sorts, they were 1% high and 2% for 50 bond lengths, and 1% high and 13% for 53 coordination numbers. Between like materials the Tauc gap did no better than predicting no change. There were too few cases to judge dielectric constant κ. No formation energy or thermal conductivity was compared. The check didn't have our DFT code's relaxation, spectra and levels, so the errors with those are untested.", "properties": {"density": {"bar": "met", "least_change_taken_as_resolved": "10%"}, "Young's modulus": {"bar": "missed, with an error in a change of 20%, against a bar of 13% and 44% for predicting no change", "least_change_taken_as_resolved": "22%"}, "refractive index": {"bar": "missed, with an error in a change of 11%, against a bar of 3.5% and 22% for predicting no change", "least_change_taken_as_resolved": "13%"}, "mean bond length": {"bar": "missed, with an error in a change of 2.7% among films, against a bar of 2% and 22% for predicting no change", "least_change_taken_as_resolved": "4%"}, "mean coordination number": {"bar": "missed, with an error in a change of 13% (15% among films), against a bar of 10% and 69% for predicting no change", "least_change_taken_as_resolved": "17%"}}, "failed": {"Tauc gap, between like materials": "an error in a change of 29%, against a bar of 9% and 24% for predicting no change"}}, "caution": "Some of these results are doubtful; see the notes after them.", "density_g_per_cm3": {"mean": 5.927, "standard_error": 0.023, "cells": 5}, "youngs_modulus_gpa": null, "refractive_index": {"mean": 5.347, "standard_error": 0.086, "cells": 5}, "tauc_gap_ev": {"mean": 0.481, "standard_error": 0.04, "cells": 5}, "mean_coordination": {"mean": 2.759, "standard_error": 0.056, "cells": 5}, "mean_bond_length_angstrom": {"mean": 2.893, "standard_error": 0.005, "cells": 5}, "formation_energy_ev_per_atom": {"mean": 0.035, "standard_error": 0.002, "cells": 5}, "reuss_lower_bound_on_youngs_modulus_gpa": null, "neighbours": {"Sb": {"Sb": {"number": 1.341, "median_distance_angstrom": 2.914}, "Te": {"number": 1.917, "median_distance_angstrom": 2.886}}, "Te": {"Sb": {"number": 2.162, "median_distance_angstrom": 2.886}, "Te": {"number": 0.034, "median_distance_angstrom": 2.835}}}, "spectrum": {"note": "Near and below the gap it includes the defect states that so fast a quench leaves. There one cell's transition can dominate, and so coarse a mesh can exaggerate it. Points that those lowest transitions dominate are left out.", "photon_energy_ev": [1.0, 1.5, 2.0, 2.5, 3.0, 3.5], "epsilon_2": [12.374, 19.976, 24.261, 24.04, 20.992, 16.697]}, "each_cells_hse06_gap_between_levels_at_gamma_ev": [0.686, 0.673, 0.587, 0.762, 0.744], "hse06_shift_of_the_spectrum_ev": 0.227, "each_cells_refractive_index": [5.16, 5.53, 5.427, 5.155, 5.49], "notes_on_the_results": {"why_null": "Values of youngs_modulus_gpa and reuss_lower_bound_on_youngs_modulus_gpa that aren't known to be sound are left out.", "remarks": ["5 of the 6 melts showed Bragg peaks at first, and ended amorphous only when cooled again, faster.", "1 of the 6 melts ended with crystallites or stacked layers, and is left out.", "Cell 1 gave no response to a field. As VASP had left it, its gap in r²SCAN is under 0.25 eV, which is too narrow for a finite field.", "Cell 2 gave no response to a field. As VASP had left it, its gap in r²SCAN is under 0.25 eV on the spectrum's finer mesh, which is too narrow for a finite field, and its response is left out.", "Cell 3 gave no response to a field. As VASP had left it, its gap in r²SCAN is under 0.25 eV, which is too narrow for a finite field.", "Cell 4 gave no response to a field. The electrons didn't reach self-consistency.", "HSE06's highest filled and lowest empty levels at Γ may be a defect's.", "HSE06's shift is how much further apart it puts the six levels on each side of the gap, on average, than r²SCAN does.", "Tauc's line is fitted to the cells' mean r²SCAN spectrum of independent electrons, raised by HSE06's shift, where α is 100,000 to 400,000 cm⁻¹.", "The cells that have a spectrum have a mean density of 5.927 g/cm³.", "These cells' mean spectrum absorbs at the index's wavelength (α is about 70,000 cm⁻¹), so that figure is the real part."]}, "run_times": ["melt and quench on a learned NEP in LAMMPS, and an anneal on PET-MAD-S 1.6, 6 runs (98 to 102 atoms): 851 to 1,510 s each on 4 vCPUs (AMD EPYC, Intel Xeon).", "r²SCAN+rVV10 relaxation in our DFT code, 5 runs (98 to 102 atoms): 91 to 277 s each on 8 vCPUs (Intel Xeon).", "r²SCAN optical spectrum and HSE06 levels in our DFT code, 5 runs (98 to 102 atoms): 165 to 487 s each on 16 vCPUs (Intel Xeon)."]}